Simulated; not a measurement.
{"formula": "RbLiPbO2", "space_group": "C2/m", "property": "refractive index and optical absorption", "method": {"name": "r²SCAN+rVV10 by independent particles, moved to HSE06's gap, without excitons, local fields, phonons or spin–orbit coupling", "program": "dft", "known_error": "In our tests on 54 crystals with direct gaps over 1.2 eV, it missed the refractive index measured below the gap by 3% on average, while Abbe numbers were about a quarter too high, and absorption near the edge was often only half the measured."}, "notes": ["If p, d or f levels of Pb form a band edge, spin–orbit coupling mixes them, which can brighten a weak or forbidden transition, though not one that parity forbids, and can shrink the spread between polarisations.", "The onsets share the error of HSE06's gap. In our tests on 150 semiconductors to which it gave 1 to 4 eV, HSE06 missed the measured gap by 0.3 eV on average, and was up to about 1 eV too narrow in ionic ones.", "Coordinates of k are in the reciprocal axes of the conventional cell.", "The remaining notes are on the crystal's structure and ground state.", "The gap in r²SCAN+rVV10 is typically 20 to 30% too narrow, by our tests."], "structure": {"cell": {"a": 14.481, "b": 3.511, "c": 7.549, "beta": 95.33}, "sites": [["Rb", "4i", 0.1705, 0, 0.3035], ["Li", "4i", 0.2068, 0, 0.9267], ["Pb", "4i", 0.4258, 0, 0.2458], ["O", "4i", 0.1594, 0, 0.6733], ["O", "4i", 0.3359, 0, 0.0045]], "relaxed_in": "r²SCAN+rVV10", "starting_structure": "a calculated one from the Alexandria database"}, "values": {"refractive_index_at_long_wavelengths": 1.96, "electronic_permittivity": 3.83, "refractive_index_at_589_nm": 2.04, "refractive_index_at_589_nm_by_polarisation": {"at 39° from a": 1.95, "at 44° from c": 2.06, "along b": 2.09}, "birefringence_at_long_wavelengths": 0.121, "birefringence_at_589_nm": 0.139, "abbe_number": 15, "onset_of_direct_absorption_at_1_per_μm_eV": 3.6, "onset_above_band_gap_eV": 0.25, "onset_of_direct_absorption_at_10_per_μm_eV": 3.93, "direct_absorption_at_589_nm_per_μm": 0, "efficiency_of_an_ideal_solar_cell_0.5_μm_thick_by_direct_absorption_percent": 0.8}, "ground_state": {"method": "r²SCAN+rVV10", "program": "dft", "energy_above_hull_meV_per_atom": 26, "magnetic_order": "none"}, "notes_on_the_results": {"notes": ["Every transition is moved up by 0.70 eV, which makes the least direct gap 3.59 eV, as in HSE06. The band gap in HSE06 is 3.36 eV, and without phonons nothing is absorbed between the two.", "The transition across r²SCAN+rVV10's least direct gap, at a point near k = (0.97, 0, −0.24), is weak: its Kane energy 2|p|²/m is 0.48 eV, as a mean over polarisations. The first transition at that point whose mean Kane energy is 1 eV or more lies 1.46 eV higher.", "Some polarisation reaches 1 per μm at 3.59 eV, and at 3.91 eV all of them do, a spread of 0.32 eV. The first polarisation lies at 46° from a and the last along b, 90° apart.", "Up to 11 eV, the mean ε₂, smoothed by 0.1 eV, has a peak of 4.5 at 6.6 eV."]}, "run_times": {"this_property": ["HSE06 single point with band energies (10 atoms, 60 k-points, bands at 7 k-points): 15 s on 16 vCPUs (AMD EPYC).", "r²SCAN+rVV10 single point with independent-particle optics (10 atoms, 96 k-points, 76 bands, k·p interpolation between the k-points): 31 s on 4 vCPUs (AMD EPYC).", "r²SCAN+rVV10 single point with independent-particle optics (10 atoms, 96 k-points, 1 k-point for the optics, 19 empty bands): 16 s on 4 vCPUs (AMD EPYC).", "Together these used 7.1 vCPU-minutes."]}}